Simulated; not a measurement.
{"formula": "Ba2CaAl2P4", "space_group": "C2/m", "property": "point defect", "of": {"defect": "O on P's site", "site": ["P", "4i", 0.4723, 0, 0.2469]}, "method": {"name": "HSE06 supercell at one k-point, with the atoms held where r²SCAN+rVV10 left them after a search in PBEsol, and corrected for its size", "program": "VASP 6.6.1, with our DFT code for the band gap and the permittivities, and pydefect 0.10.1 for the correction"}, "notes": ["Charges from +1 to −1 were calculated, in a supercell of 54 atoms whose images lie 10.7 Å apart. There, at one mean-value k-point, away from Γ, VASP relaxed twelve defect structures with PBEsol, and then, with r²SCAN+rVV10, the best at each charge that the defect held. A relaxation stops, often at its first step in the second functional, once it is predicted to gain under 4 meV more in the first or 8 meV in the second, and that gain is counted. One that runs out of steps may have up to 50 meV left. The size correction (after Kumagai and Oba) uses a static permittivity of 14.5 to 17.1 by axis. Of two sites it is on the one that is lowest at a charge of +1, by 0.89 eV in PBEsol. Its other charges were started only there, and on another site its levels may differ.", "Only the nearest neighbours are listed, so longer bonds may be left out.", "A shallow level's depth isn't the hybrid's own, since the model takes its mass and permittivity from the study in r²SCAN."], "caution": "Some of these results are doubtful; see the notes after them.", "values": {"host_band_gap_eV": 1.01, "stable_charges": [1, 0], "transition_levels": [{"charges": "+1/0", "above_valence_band_eV": 1.0, "below_conduction_band_eV": 0.02, "kind": "shallow donor"}]}, "structure": {"cell": {"a": 15.568, "b": 4.015, "c": 7.581, "beta": 109.69}, "sites": [["Ba", "4i", 0.1233, 0, 0.5421], ["Ca", "2a", 0, 0, 0], ["Al", "4i", 0.329, 0, 0.0229], ["P", "4i", 0.2109, 0, 0.1747], ["P", "4i", 0.4723, 0, 0.2469]], "relaxed_in": "r²SCAN+rVV10", "starting_structure": "a calculated one from the Alexandria database"}, "ground_state": {"method": "r²SCAN+rVV10", "program": "our DFT code", "energy_above_hull_meV_per_atom": 6, "magnetic_order": "none"}, "notes_on_the_results": {"notes": ["VASP then ran HSE06 on two of the defect's structures and on the perfect cell, with the atoms held. Those are the states that were stable in r²SCAN or might become so, and the hybrid hasn't tested any other charge. The valence-band top is the perfect cell's highest level, moved by r²SCAN's step from its k-point to the true top, and the gap of 1.0 eV is HSE06's by our DFT code.", "As the Fermi level rises through the gap, the defect's charge goes from +1 to 0. (+1/0) is shallow: no deeper state of its electron was found, and a hydrogen-like model with a calculated band mass of 0.34 free-electron masses binds it by roughly 0.018 eV. No negative state was found to be stable in the gap.", "Counting from the valence-band top, the study from r²SCAN+rVV10's energies, in the same gap, has (+1/0) shallow, about 0.018 eV from the conduction-band bottom by a hydrogen-like model.", "At a charge of +1, it has 1 Al at 1.73 Å and 2 Ca at 2.37 Å, where P had 1 Al at 2.30 Å, 2 Ca at 2.87 Å and 2 Ba at 3.23 Å (of which 2 Ba are now 3.66 Å away), and lies 0.8 Å off the site.", "In HSE06 some of the charge is in a band at a charge of 0, so that state is left out.", "These further numbers aren't settled. A state at a charge of 0 isn't counted, since some of the charge is in a band. If it is counted, then by HSE06's own states, at +1 and 0, (+1/0) lies 0.60 eV inside the conduction band. The energy of so spread an electron depends on the cell. At its one k-point, the perfect crystal's lowest empty level lies 0.87 eV above the conduction-band bottom, and the electron gains up to 0.10 eV by exchange with itself.", "The remaining notes are on the crystal's structure and ground state.", "At its size, the gap in r²SCAN+rVV10 is typically 20 to 40% too narrow, by our tests, and can be under half the real one."], "on_the_method": {"known_error": "Twenty donors' levels were 0.13 eV from measured ones on average, but the eight deeper than 0.1 eV were 0.3 off and the worst 1.2."}}, "run_times": {"this_property": ["Our DFT code, r²SCAN single point, 2 runs (9 atoms): 9 s (48 k-points) and 17 s (200 k-points) on 4 vCPUs (AMD EPYC).", "Our DFT code, r²SCAN single point with band energies (9 atoms, 108 k-points, bands at 179 k-points): 9 s on 16 vCPUs (AMD EPYC).", "Our DFT code, r²SCAN single point with band energies, 2 runs (9 atoms, 108 k-points): 12 s (bands at 37 k-points) and 20 s (bands at 32 k-points) on 4 vCPUs (AMD EPYC).", "Our DFT code, HSE06 single point with band energies (9 atoms, 80 k-points, bands at 3 k-points): 2.0 min on 16 vCPUs (AMD EPYC).", "Our DFT code, r²SCAN single point with band energies (9 atoms, 96 k-points, bands at 4 k-points): 12 s on 4 vCPUs (AMD EPYC).", "Our DFT code, r²SCAN DFPT Γ-point phonons, permittivity and Born charges with their ground state (9 atoms, 200 k-points, 945-point k-mesh for the density and further k-points of its own for the field's response): 1.7 min on 16 vCPUs (AMD EPYC).", "pydefect, finite-size charge corrections, 12 runs: 2 s each on 4 vCPUs (Intel Xeon), summing to 24 s.", "Its runs, timed or not, include those on the perfect crystal, and the semilocal search for the defect's structures."]}}